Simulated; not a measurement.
{"formula": "Zn4P6N12Se", "space_group": "I-43m", "property": "quasiparticle band gap", "method": {"name": "G₀W₀ from r²SCAN with the DFT code's correction for the incomplete basis and the self-energy's off-diagonal terms, without phonons or spin–orbit coupling, but for the values that name the coupling", "program": "The DFT code, with the basis correction and the off-diagonal terms from", "known_error": "In our tests on 8 compounds of Zn, G₀W₀ from r²SCAN with the basis correction and the self-energy's diagonal alone missed 4 measured band gaps by 0.3 eV on average (by 11% in the median) and by 0.6 at worst, and was too wide in 3 and too narrow in 1. It lay from 0.13 eV below to 1.20 eV above the 4 measured optical gaps, which excitons can lower, and differed from them by 18% in the median. Spin–orbit coupling was included in those tests. This record also has the off-diagonal terms, which usually narrow the gaps of Zn's oxides. With them and with spin–orbit coupling, in 3 compounds of Zn, G₀W₀ from r²SCAN missed 3 measured band gaps by 0.2 eV on average (by 9% in the median) and by 0.3 at worst, and was too wide in 2 and too narrow in 1."}, "notes": ["For the gap with spin–orbit coupling, each band edge is moved as the coupling moves it in r²SCAN.", "Excitons absorb light below this gap: by some tens of meV in a covalent semiconductor, by up to several tenths of an eV in an oxide, and by 1 to 4 eV where molecular ions or separate groups, such as NO₂⁻ or VO₄³⁻, hold them."], "values": {"band_gap_eV": 6.36, "gap_type": "indirect", "valence_top_at": "N", "conduction_bottom_at": "Γ", "least_direct_gap_eV": 6.45, "least_direct_gap_at": "Γ", "numerical_error_eV": 0.25, "quasiparticle_weight_at_valence_top": 0.8, "quasiparticle_weight_at_conduction_bottom": 0.83, "gap_between_the_same_states_in_r²SCAN_eV": 4.83, "gap_between_the_same_states_with_bare_exchange_eV": 13.5, "band_gap_with_spin_orbit_eV": 6.36, "least_direct_gap_with_spin_orbit_eV": 6.44}, "structure": {"cell": {"a": 8.226}, "sites": [["Zn", "8c", 0.1716, 0.1716, 0.1716], ["P", "12d", 0.25, 0.5, 0], ["N", "24g", 0.141, 0.141, 0.4128], ["Se", "2a", 0, 0, 0]], "relaxed_in": "r²SCAN", "starting_structure": "a calculated one from the Open Quantum Materials Database"}, "ground_state": {"method": "r²SCAN", "program": "dft", "energy_above_hull_meV_per_atom": 0, "band_gap_eV": 4.83, "magnetic_order": "none"}, "notes_on_the_results": {"notes": ["On 32 k-points, with the screening and the empty bands cut off at 100 eV, G₀W₀'s gap is an unconverged 6.08 eV between the two states that form the edges with the basis correction, but before the bands mix. Extrapolating the mesh, from 8 and 32 points, changes that by 0.00 eV. The DFT code's own correction for the incomplete basis, taken from two further runs on that finer mesh, one without it and one with it and with the program's own choice of bands and screening cutoff, changes it by +0.33 eV. The self-energy's off-diagonal terms, which let the bands mix, are from one more run on that mesh, and change the gap by −0.04 eV. The numerical error is about ±0.25 eV, mostly from the basis. The basis's share of that error isn't measured for this crystal, but is taken as 40% of the correction, and at least 0.25 eV. That of the mixing isn't estimated, and is left out.", "Where r²SCAN mixes Zn's filled 3d levels into the valence top, the off-diagonal terms can undo part of that and raise the top, though no second code has checked by how much.", "The weights Z, the gaps between the same states and any remark on the bands' order are for the states before they mix.", "The compact d levels of Zn converge very slowly with the basis in GW, so where they form a band edge, the gap rests on the DFT code's correction for that basis, and may be off by a few tenths of an eV. Its accuracy isn't established for Zn, where the error may be larger.", "Spin–orbit coupling changes r²SCAN's gap by under 0.02 eV.", "The quasiparticle equation is linearised, but for the off-diagonal terms' effect, which is the difference between its roots with and without them. The weights Z are from the runs without the basis correction.", "The DFT code gives the quasiparticle levels and their correction for the basis, and our own scripts extrapolate them in k-points and interpolate them onto a denser mesh of k-points."]}, "run_times": {"this_property": ["G₀W₀@r²SCAN quasiparticle energies with their ground state (23 atoms, 2×2×2 k-mesh, 709 bands, 100 eV screening cutoff): 18 s on 4 vCPUs (AMD EPYC).", "G₀W₀@r²SCAN quasiparticle energies with their ground state (23 atoms, 32 k-points, 709 bands, 100 eV screening cutoff): 31 s on 16 vCPUs (AMD EPYC).", "r²SCAN single point with band energies (23 atoms, 32 k-points, bands at 3 k-points): 9 s on 4 vCPUs (AMD EPYC).", "G₀W₀@r²SCAN quasiparticle energies without the basis correction, with their ground state (23 atoms, 32 k-points, 709 bands, 100 eV screening cutoff): 3.4 min on 4 vCPUs (Intel Xeon).", "G₀W₀@r²SCAN quasiparticle energies with the basis correction, with their ground state (23 atoms, 32 k-points, 447 bands, 100 eV screening cutoff): 3.3 min on 4 vCPUs (Intel Xeon).", "G₀W₀@r²SCAN quasiparticle energies with the basis correction and off-diagonal terms, with their ground state (23 atoms, 32 k-points, 447 bands, 100 eV screening cutoff): 14 min on 4 vCPUs (Intel Xeon).", "r²SCAN+SOC single point with band energies (23 atoms, 32 k-points, with a search for the band edges over many further k-points): 18 s on 16 vCPUs (AMD EPYC).", "Together these used 98 vCPU-minutes."]}}